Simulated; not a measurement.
{"formula": "NiCo5Te12", "space_group": "C2/m", "property": "plasma frequency and Fermi velocity", "method": {"name": "r²SCAN+rVV10", "program": "The DFT code and BoltzTraP2 26.3.1", "known_error": "In our tests on 28 metals, its plasma frequencies missed the measured ones by 13% in the median and were mostly too high, most of all in the magnets Fe and FeSn, at 1.7 and 2.6 times the measured."}, "notes": ["BoltzTraP2 interpolated the bands from 1057 irreducible k-points. The sums over the Fermi surface are at 300 K, without spin–orbit coupling. The plasma frequency is Drude's, unscreened. All electrons are taken to have one mean free path λ, which isn't calculated. Correlations that make electrons heavier are left out."], "values": {"plasma_frequency_eV": 3.61, "rms_fermi_velocity_1e5_m_per_s": 5.49, "resistivity_times_mean_free_path_1e-16_ohm_m2": 21.6, "lowest_plasma_frequency_eV": 1.78, "highest_plasma_frequency_eV": 4.26, "resistivity_times_mean_free_path_along_best_axis_1e-16_ohm_m2": 15.5, "resistivity_times_mean_free_path_along_worst_axis_1e-16_ohm_m2": 89.3}, "structure": {"cell": {"a": 6.453, "b": 11.181, "c": 11.726, "beta": 100.65}, "sites": [["Ni", "2a", 0, 0, 0], ["Co", "2d", 0, 0.5, 0.5], ["Co", "4g", 0, 0.3334, 0], ["Co", "4h", 0, 0.1665, 0.5], ["Te", "4i", 0.1277, 0, 0.3839], ["Te", "4i", 0.2965, 0, 0.8831], ["Te", "8j", 0.1278, 0.3334, 0.384], ["Te", "8j", 0.2069, 0.1678, 0.1168]], "relaxed_in": "r²SCAN+rVV10", "starting_structure": "a calculated one from the Alexandria database"}, "ground_state": {"method": "r²SCAN+rVV10", "program": "dft", "energy_above_hull_meV_per_atom": 25, "magnetic_order": "none"}, "notes_on_the_results": {"notes": ["The plasma frequency is 4.26 eV along b, 4.22 along a and 1.78 normal to the ab plane, with a root mean square of 3.61. On their own k-mesh, these sums have 0.38 states per eV and atom at the Fermi level.", "The resistivity times λ is 15.5 × 10⁻¹⁶ Ω m² along b, 15.8 along a and 89.3 normal to the ab plane, with a harmonic mean of 21.6."]}, "run_times": {"this_property": ["r²SCAN+rVV10 single point with band energies, 8 runs (18 atoms, 120 k-points): from 27 s (bands at 60 k-points) to 96 s (bands at 529 k-points) on 16 vCPUs (AMD EPYC), summing to 8.8 min.", "BoltzTraP2, band interpolation and Boltzmann transport, 4 runs (18 atoms, 6 bands): from 3 s (60 irreducible k-points) to 5 s (1,057 irreducible k-points) on 4 vCPUs (AMD EPYC), summing to 17 s.", "Together these used 2.4 vCPU-hours."]}}